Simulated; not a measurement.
{"formula": "LiHg2AlS4", "space_group": "I-4", "property": "relaxed structure and formation energy", "method": {"name": "r²SCAN", "program": "dft", "known_error": "On compounds other than oxides and halides in our tests, it missed measured formation enthalpies by 0.06 eV per atom and volumes by 1.6% on average. Its competing phases and elements may have used any of our builds. Put on one zero, their energies agreed within 0.13 meV per atom in nine of ten, but about one magnetic run in fifty ended in another state."}, "notes": ["A learned potential took the relaxation's first steps, and DFT finished it. No distortion of lower symmetry was looked for, except any that an order of spins or orbitals brings, so the crystal may be unstable against one.", "The values with spin–orbit coupling rest on a further run, with no atom moved. All the others leave it out.", "The hull is built from a list of measured and predicted phases of these elements, in the same method. Most of those were relaxed by a learned potential and then loosely by DFT, which in a few left the potential's cell as it was.", "A label such as Hg1 counts that element's sites, in the structure's order.", "Our list of phases has no other structure of this formula, so none was compared.", "The gap in r²SCAN is typically 20 to 30% too narrow, by our tests."], "values": {"formation_energy_eV_per_atom": -0.837, "energy_above_hull_meV_per_atom": 20, "cohesive_energy_eV_per_atom": 3.08, "band_gap_eV": 1.87, "gap_is_direct": true, "least_direct_gap_eV": 1.87, "density_g_per_cm3": 5.19, "volume_Å3_per_atom": 22.53, "magnetic_order": "none", "formation_energy_with_spin_orbit_eV_per_atom": -0.844, "band_gap_with_spin_orbit_eV": 1.85, "least_direct_gap_with_spin_orbit_eV": 1.85, "dimensions_of_bonding": 3, "is_polar": false, "nearest_neighbours_Å": {"Al–S": 2.26, "Li–S": 2.41, "Hg–S": 2.56}, "neighbours": {"Li": "4 S at 2.41 Å [LiS₄ tetrahedron, angles 105 to 112°]", "Hg1": "4 S at 2.56 Å [HgS₄ tetrahedron]", "Hg2": "4 S at 2.57 Å [HgS₄ tetrahedron, angles 106 to 116°]", "Al": "4 S at 2.26 Å [AlS₄ tetrahedron]", "S": "1 Al at 2.26 Å, 1 Li at 2.41 Å and 2 Hg at 2.56 and 2.57 Å"}, "shortest_distances_of_other_pairs_Å": {"Li–Hg": 3.99, "Hg–Al": 3.99, "Li–Al": 4.0, "Hg–Hg": 4.0}, "lowest_mixture_of_other_formulas": [{"formula": "HgS", "space_group": "P3_221", "share_of_atoms": 0.5, "formation_energy_eV_per_atom": -0.24, "structure_is_from": "the Materials Project"}, {"formula": "LiAlS2", "space_group": "Pna2_1", "share_of_atoms": 0.5, "formation_energy_eV_per_atom": -1.475, "structure_is_from": "the Materials Project"}], "energy_above_that_mixture_meV_per_atom": 20}, "structure": {"cell": {"a": 5.638, "c": 11.339}, "sites": [["Li", "2a", 0, 0, 0], ["Hg", "2b", 0, 0, 0.5], ["Hg", "2c", 0, 0.5, 0.25], ["Al", "2d", 0, 0.5, 0.75], ["S", "8g", 0.2145, 0.2619, 0.8701]], "relaxed_in": "r²SCAN", "before_relaxation": {"source": "a calculated one from the Alexandria database", "space_group": "I-4", "cell": {"a": 5.687, "c": 11.456}, "sites": [["Li", "2a", 0, 0, 0], ["Hg", "2b", 0, 0, 0.5], ["Hg", "2c", 0, 0.5, 0.25], ["Al", "2d", 0, 0.5, 0.75], ["S", "8g", 0.2133, 0.2621, 0.87]]}}, "notes_on_the_results": {"notes": ["Through its 4 S, Li shares corners with 8 Hg and 4 Al. Through its 4 S, each Hg shares corners with 4 Li, 4 Hg (Hg–S–Hg 102°) and 4 Al. Through its 4 S, Al shares corners with 4 Li and 8 Hg.", "The formation energy is relative to bcc Li, solid Hg, fcc Al and orthorhombic S₈.", "No moments survive from a start with parallel spins.", "The band gap is direct, at Γ."]}, "run_times": {"relaxation_and_ground_state": ["The learned potential PET-MAD, first guess at the structure, which DFT may not use (8 atoms): 10 s on 4 vCPUs (AMD EPYC).", "r²SCAN single point, 3 runs (8 atoms): from 6 s (200 k-points) to 14 s (32 k-points) on 4 vCPUs, summing to 27 s.", "r²SCAN relaxation (8 atoms, 4×4×4 k-mesh, 4 steps): 5 s on 4 vCPUs (AMD EPYC).", "r²SCAN single point with band energies, 2 runs (8 atoms, 4×4×4 k-mesh): 4 s (bands at 7 k-points) and 11 s (bands at 49 k-points) on 4 vCPUs.", "r²SCAN+SOC single point with band energies (8 atoms, 32 k-points, bands at 7 k-points): 19 s on 4 vCPUs (Intel Xeon).", "Together these used 5.1 vCPU-minutes."]}}